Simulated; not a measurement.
{"formula": "Zr3NbZn2", "space_group": "P4/mmm", "property": "optical response and colour of a metal", "method": {"name": "r²SCAN", "program": "dft", "known_error": "In our tests on 21 metals, its reflectance near 633 nm missed the measured one by 4 percentage points in the median, but by 19 to 28 in copper, TiN and AuAl₂, and in an earlier test by 38 in VN."}, "notes": ["The spectrum is that of independent particles, without local fields or spin–orbit coupling. The free electrons' damping isn't calculated, but taken as 0.1 eV. The transitions between bands are smeared by 0.1 eV, and their lifetimes, which would smooth peaks and dips, are left out.", "A reflectance is a flat surface's at normal incidence, and the colour is that of its mirror reflection in daylight. They and ε are means over polarisations. The film is free-standing and has that mean ε, and the sunlight is AM1.5G. The sphere is far smaller than the wavelength, and a value for a range is a mean over photon energy. The dip is the lowest clear local minimum from 390 to 750 nm, and its place is only rough.", "The lowest plasmon is taken as the first energy at which ε₁ rises through zero with an ε₂ under 2, or under 5 if that zero is sharp. The strongest peak of energy loss can lie far higher. Over 8 eV ε₁ often grazes zero, so the plasmon can be many eV wide, and another zero could have counted. Its energy hasn't been tested against measurement."], "values": {"unscreened_plasma_energy_of_free_electrons_eV": 4.34, "least_unscreened_plasma_energy_over_polarisations_eV": 2.72, "polarisation_of_plasmon_and_onset": "across c", "lowest_plasmon_eV": 16.49, "interband_onset_eV": null, "reflectance_percent": {"450 nm": 54, "550 nm": 50, "633 nm": 52, "650 nm": 53}, "permittivity_at_633_nm": {"ε1": 1.5, "ε2": 19}, "dip_in_reflectance": {"wavelength_nm": 560, "reflectance_percent": 50}, "interband_ε2": {"0.5 eV": 57, "0.75 eV": 38, "1 eV": 34, "1.25 eV": 28, "1.5 eV": 24, "2 eV": 19, "3 eV": 17, "5 eV": 9.7}, "colour_CIELAB": {"L*": 77, "a*": 1, "b*": -3, "C*": 3}, "sunlight_absorbed_by_an_opaque_piece_percent": 41, "daylight_through_a_10_nm_film_percent": 23, "width_of_hyperbolic_range_eV": 0.0, "absorption_of_a_small_sphere_in_water_um2_per_um3": {"400 to 700 nm": 13, "700 to 1350 nm": 5.4}, "mean_interband_ε2_from_800_to_2500_nm": 34}, "structure": {"cell": {"a": 3.407, "c": 9.883}, "sites": [["Zr", "1a", 0, 0, 0], ["Zr", "2g", 0, 0, 0.3307], ["Nb", "1d", 0.5, 0.5, 0.5], ["Zn", "2h", 0.5, 0.5, 0.1658]], "relaxed_in": "r²SCAN", "starting_structure": "a calculated one from the Alexandria database"}, "ground_state": {"method": "r²SCAN", "program": "dft", "energy_above_hull_meV_per_atom": 44, "magnetic_order": "none"}, "notes_on_the_results": {"notes": ["The free electrons' plasma energy is 4.34 eV (5.0 across c and 2.7 along c). The plasmon is given for light polarised across c, where the crystal conducts best. That polarisation's ε₁ first rises through zero at 2.01 eV, but with an ε₂ of 17 that is too damped to count as a plasmon. The lowest zero that is sharp, or has little loss, is the plasmon at 16.49 eV.", "Up to 8 eV, the mean ε₂ of the transitions between bands has a local peak of 14 at 4.8 eV. For light polarised across c, the ε₂ of the transitions between bands is already over 1 at 0.3 eV, the lowest energy that is looked at, so no onset is given. A clear window, in which it stays under 1 just above the plasmon, is looked for only where the plasmon lies under 5 eV.", "At 633 nm, by axis, ε is −0.79 + 18i across c and 6.2 + 22i along c.", "Between 0.5 and 5 eV, a small sphere of it in water absorbs with its most prominent peak at 4.34 eV, where its cross-section for each volume is 46 μm² per μm³ and ε is −1.1 + 8.2i for the polarisation that absorbs most. The sphere's plasmon needs ε₁ near −3.5 and a small ε₂.", "From 0.62 eV to 1.41 eV, ε₁ is negative for one polarisation and positive for another, and that is the widest of several such stretches. But to count as hyperbolic it has to be larger in size than ε₂ in both, and no such range is 0.05 eV wide. Within that stretch it comes nearest at 0.80 eV, where ε is −28 + 41i across c and 15 + 42i along c."]}, "run_times": {"this_property": ["r²SCAN single point with independent-particle optics (6 atoms, 486 k-points, 92 bands, k·p interpolation between the k-points): 49 s on 4 vCPUs (AMD EPYC)."]}}